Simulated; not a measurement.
{"formula": "CoPt2Zn", "space_group": "Pmmm", "property": "optical response and colour of a metal", "method": {"name": "r²SCAN", "program": "dft", "known_error": "In our tests on 21 metals, its reflectance near 633 nm missed the measured one by 4 percentage points in the median, but by 19 to 28 in copper, TiN and AuAl₂, and in an earlier test by 38 in VN."}, "notes": ["The spectrum is that of independent particles, without local fields or spin–orbit coupling. The free electrons' damping isn't calculated, but taken as 0.1 eV. The transitions between bands are smeared by 0.1 eV, and their lifetimes, which would smooth peaks and dips, are left out.", "A reflectance is a flat surface's at normal incidence, and the colour is that of its mirror reflection in daylight. They and ε are means over polarisations. The film is free-standing and has that mean ε, and the sunlight is AM1.5G. The sphere is far smaller than the wavelength, and a value for a range is a mean over photon energy.", "These are the figures of the magnetic order that is given, and can change much with that order. The plasma energy and colour can be far off if the moments are false.", "The lowest plasmon is taken as the first energy at which ε₁ rises through zero with an ε₂ under 2, or under 5 if that zero is sharp.", "The remaining notes are on the crystal's structure and ground state.", "r²SCAN puts the magnetic metals Cr, Fe and Co too low in energy beside many of their compounds, so one that has been made can seem unstable, most of all where that element is among its competing phases.", "r²SCAN can give a metal moments that are too large, or that the real one lacks, and can choose the wrong order."], "structure": {"cell": {"a": 2.781, "b": 3.573, "c": 5.583}, "sites": [["Co", "1a", 0, 0, 0], ["Pt", "2t", 0.5, 0.5, 0.2473], ["Zn", "1c", 0, 0, 0.5]], "relaxed_in": "r²SCAN", "starting_structure": "a calculated one from the Alexandria database"}, "values": {"unscreened_plasma_energy_of_free_electrons_eV": 6.42, "least_unscreened_plasma_energy_over_polarisations_eV": 5.62, "polarisation_of_plasmon_and_onset": "along b", "lowest_plasmon_eV": null, "interband_onset_eV": null, "reflectance_percent": {"450 nm": 57, "550 nm": 56, "633 nm": 56, "650 nm": 56}, "permittivity_at_633_nm": {"ε1": -0.72, "ε2": 21}, "interband_ε2": {"0.5 eV": 27, "0.75 eV": 26, "1 eV": 23, "1.25 eV": 23, "1.5 eV": 24, "2 eV": 21, "3 eV": 17, "5 eV": 6.6}, "plasmonic_quality_−ε1/ε2_at_633_nm": 0.03, "colour_CIELAB": {"L*": 79, "a*": 1, "b*": -1, "C*": 1}, "sunlight_absorbed_by_an_opaque_piece_percent": 37, "daylight_through_a_10_nm_film_percent": 21, "width_of_hyperbolic_range_eV": 0.0, "absorption_of_a_small_sphere_in_water_um2_per_um3": {"400 to 700 nm": 13, "700 to 1350 nm": 5.6}, "mean_interband_ε2_from_800_to_2500_nm": 24}, "ground_state": {"method": "r²SCAN", "program": "dft", "energy_above_hull_meV_per_atom": 21, "magnetic_order": "ferromagnetic"}, "notes_on_the_results": {"notes": ["The free electrons' plasma energy is 6.42 eV (6.7 along a, 6.8 along b and 5.6 along c). The plasmon is given for light polarised along b, where the crystal conducts best. That polarisation's ε₁ first rises through zero at 2.38 eV, but with an ε₂ of 19 that is too damped to count as a plasmon. That polarisation has no plasmon up to 24 eV.", "For light polarised along b, the ε₂ of the transitions between bands is already over 1 at 0.3 eV, the lowest energy that is looked at, so no onset is given.", "At 633 nm, by axis, ε is 0.84 + 18i along a, −4.1 + 19i along b and 1.1 + 27i along c. Depending on the polarisation, it reflects 51% along a, 57% along b and 58% along c, a contrast of 7 points.", "The absorption of a small sphere of it in water has no strong, clear peak between 0.5 and 5 eV, but rises to 73 μm² per μm³ by 5 eV. The sphere's plasmon needs ε₁ near −3.5 and a small ε₂.", "From 1.76 eV to 2.30 eV, ε₁ is negative for one polarisation and positive for another, and that is the widest of several such stretches. But to count as hyperbolic it has to be larger in size than ε₂ in both, and no such range is 0.05 eV wide. Within that stretch it comes nearest at 1.93 eV, where ε is 0.84 + 18i along a, −4.6 + 19i along b and 1.2 + 27i along c."]}, "run_times": {"this_property": ["r²SCAN single point with independent-particle optics (4 atoms, 3,808 k-points, 1,904-point k-mesh for the optics, 69 bands, k·p interpolation between the k-points, spin-polarised): 97 s on 16 vCPUs (Intel Xeon)."]}}